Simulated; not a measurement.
{"formula": "MgMnGa4Se8", "space_group": "P-4", "property": "Bader charges", "method": {"name": "r²SCAN+rVV10, with Bader's analysis of the density", "program": "our DFT code", "known_error": "In our tests on over 100 crystals, our DFT code's and VASP's mean charges of an element differed by 0.01 e in the median, and by about 0.3 e at most, in perchlorates, where our DFT code's match a calculation with all the electrons."}, "notes": ["Sites are numbered by element in the order of the structure's list, and are given only where an element's atoms differ by 0.05 e or more.", "A Bader charge is not an oxidation state: in a salt it's usually smaller, and in an alloy it also counts how the atoms share the space.", "Our own script averages the atoms' charges, and gives any maximum of the density on a bond between two like atoms of a non-metal or metalloid to those atoms.", "The remaining notes are on the crystal's structure and ground state.", "Without a U, the gap in r²SCAN+rVV10 of a compound with moments on an open d shell can be several times too narrow.", "r²SCAN+rVV10 can choose the wrong magnetic order, or give one to a crystal that really has none."], "values": {"mean_charges_e": {"Mg": 1.64, "Mn": 1.13, "Ga": 1.08, "Se": -0.88}, "charges_of_unlike_sites_e": {"Se1": -0.82, "Se2": -0.95}, "mean_basin_volumes_Å3": {"Mg": 6.8, "Mn": 15.3, "Ga": 14.5, "Se": 33.5}}, "structure": {"cell": {"a": 5.685, "c": 10.767}, "sites": [["Mg", "1a", 0, 0, 0], ["Mn", "1d", 0.5, 0.5, 0.5], ["Ga", "1b", 0, 0, 0.5], ["Ga", "1c", 0.5, 0.5, 0], ["Ga", "2g", 0, 0.5, 0.2508], ["Se", "4h", 0.2327, 0.2484, 0.634], ["Se", "4h", 0.2537, 0.73, 0.8636]], "relaxed_in": "r²SCAN+rVV10", "starting_structure": "a calculated one, made by putting other elements into a structure from the Materials Project or the Crystallography Open Database and relaxing it with the learned potential PET-OMat"}, "ground_state": {"method": "r²SCAN+rVV10", "program": "our DFT code", "energy_above_hull_meV_per_atom": 0, "magnetic_order": "antiferromagnetic"}, "run_times": {"this_property": ["Our DFT code, r²SCAN+rVV10 single point with Bader charges (28 atoms, 64 k-points, spin-polarised): 2.1 min on 16 vCPUs (AMD EPYC)."]}}